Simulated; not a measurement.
{"formula": "ScCoSi2", "space_group": "Cmcm", "property": "surface energy and work function", "of": {"face": "(0 1 0)", "termination": "Sc, with 2 Si at 0.67 Å beneath it as cut"}, "method": {"name": "r²SCAN on a slab", "program": "dft", "known_error": "In our r²SCAN tests, work functions were 0.2 eV too low on average and up to 0.7 (37 faces of 16 crystals), and five elements' mean surface energies within 21% of measurement; compounds' are untested."}, "notes": ["The slab has no spin, so any moment that Co would take up at the face is left out.", "The surface stress is rough: in our test on one face of a metal, it went from 0.8 to 1.9 N/m with the mesh and the thickness.", "The cut breaks 33.9 Sc–Si (3.01 Å), 8.5 Sc–Co (2.58 Å) and 8.5 Sc–Sc (3.32 Å) bonds per nm², for the two new faces together.", "The slab is bare and stoichiometric. A learned potential (PET-OMat) chose its cut and starting positions, from which r²SCAN relaxed it. A reconstruction may have been missed, and no other thickness was tried.", "The remaining notes are on the crystal's structure and ground state.", "r²SCAN puts the magnetic metals Cr, Fe and Co too low in energy beside many of their compounds, so one that has been made can seem unstable, most of all where that element is among its competing phases."], "structure": {"cell": {"a": 3.857, "b": 9.289, "c": 6.122}, "sites": [["Sc", "4c", 0, 0.0698, 0.25], ["Co", "4c", 0, 0.7922, 0.25], ["Si", "8f", 0, 0.3584, 0.0522]], "relaxed_in": "r²SCAN", "starting_structure": "a guess, made by putting other elements into another crystal's structure, and relaxing or resizing it with learned potentials", "slab": {"atoms": 24, "thickness_A": 13.9, "surface_cell": {"a": 3.86, "b": 6.12, "gamma": 90.0}}}, "values": {"surface_energy_J_per_m2": 1.37, "work_function_eV": 3.25, "tensile_surface_stress_averaged_over_directions_N_per_m": 1.9, "outer_atoms_move_out_from_slab_middle_A": {"Sc": -0.05}}, "ground_state": {"method": "r²SCAN", "program": "dft", "energy_above_hull_meV_per_atom": 34, "magnetic_order": "none"}, "notes_on_the_results": {"notes": ["The remaining notes are on the crystal's structure and ground state.", "The crystal lies 34 meV per atom above another structure of this formula, one from our own calculations in space group P6_3/mmc."]}, "run_times": {"this_property": ["The learned potential PET-OMat, first guess at the structure, which DFT may not use (8 atoms): 8 s on 4 vCPUs (AMD EPYC).", "The learned potential PET-OMat, screening and relaxations of candidate slabs, 3 runs (at most 112 atoms): from 34 s (1 face) to 2.3 min (13 faces) on 16 vCPUs, summing to 3.5 min.", "r²SCAN relaxation in a fixed cell, 3 runs (24 atoms, cell with vacuum): from 36 s (60 k-points, 5 steps) to 68 s (50 k-points, 6 steps) on 16 vCPUs (Intel Xeon), summing to 2.4 min.", "r²SCAN single point, 6 runs: from 22 s (8 atoms, 2,475 k-points) to 53 s (24 atoms, 225 k-points, cell with vacuum) on 16 vCPUs (Intel Xeon), summing to 3.4 min.", "Together these used 2.5 vCPU-hours.", "These runs were for 3 cuts of its faces together."]}}